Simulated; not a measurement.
{"formula": "Sc4C2Sb", "space_group": "Cmcm", "property": "relaxed structure and formation energy", "method": {"name": "r²SCAN", "program": "dft", "known_error": "On alloys and other crystals with few anions or none in our tests, it missed measured formation enthalpies by 0.05 eV per atom and volumes by 1.5% on average. Its competing phases and elements may have used any of our builds. Put on one zero, their energies agreed within 0.13 meV per atom in nine of ten, but about one magnetic run in fifty ended in another state."}, "notes": ["A learned potential took the relaxation's first steps, and DFT finished it. No distortion of lower symmetry was looked for, except any that an order of spins or orbitals brings, so the crystal may be unstable against one.", "The values with spin–orbit coupling rest on a further run, with no atom moved and the spins started along c. All the others leave it out.", "The hull is built from a list of measured and predicted phases of these elements, in the same method. Most of those were relaxed by a learned potential and then loosely by DFT, which in a few left the potential's cell as it was.", "In our tests the cohesive energies of 22 transition metals missed by 0.4 eV per atom on average, and a compound carries its elements' errors in proportion.", "The states at the Fermi level are averaged over about 0.1 eV.", "A label such as Sc1 counts that element's sites, in the structure's order.", "The formation energy is relative to hcp Sc (ferromagnetic in r²SCAN, unlike the real metal; the moments lower that metal by about 40 meV per Sc atom), graphite and rhombohedral Sb.", "Our list of phases has no other structure of this formula, so none was compared.", "r²SCAN can give a metal moments that are too large, or that the real one lacks, and can choose the wrong order."], "structure": {"cell": {"a": 3.507, "b": 11.481, "c": 11.977}, "sites": [["Sc", "4a", 0, 0, 0], ["Sc", "4c", 0, 0.411, 0.25], ["Sc", "8f", 0, 0.2576, 0.5997], ["C", "8f", 0, 0.365, 0.0583], ["Sb", "4c", 0, 0.1097, 0.25]], "relaxed_in": "r²SCAN", "before_relaxation": {"source": "a calculated one from the Alexandria database", "space_group": "Cmcm", "cell": {"a": 3.507, "b": 11.498, "c": 12.037}, "sites": [["Sc", "4a", 0, 0, 0], ["Sc", "4c", 0, 0.4102, 0.25], ["Sc", "8f", 0, 0.2578, 0.5992], ["C", "8f", 0, 0.3653, 0.0588], ["Sb", "4c", 0, 0.1101, 0.25]]}}, "values": {"formation_energy_eV_per_atom": -0.786, "energy_above_hull_meV_per_atom": 31, "cohesive_energy_eV_per_atom": 5.63, "band_gap_eV": 0.0, "states_at_fermi_level_per_eV_per_atom": 0.32, "unenhanced_sommerfeld_coefficient_mJ_per_K2_per_mol_of_atoms": 0.75, "density_g_per_cm3": 4.48, "volume_Å3_per_atom": 17.22, "magnetic_order": "antiferromagnetic", "kind_of_order_is_decided_in_this_method": true, "net_moment_μB_per_formula_unit": 0.0, "formation_energy_with_spin_orbit_eV_per_atom": -0.786, "band_gap_with_spin_orbit_eV": 0.0, "states_at_fermi_level_with_spin_orbit_per_eV_per_atom": 0.32, "dimensions_of_bonding": 3, "is_polar": false, "nearest_neighbours_Å": {"Sc–C": 2.26, "Sc–Sb": 2.88}, "neighbours": {"Sc1": "4 C at 2.44 Å, 12 Sc at 3.19 to 3.62 Å and 2 Sb at 3.25 Å", "Sc2": "2 C at 2.36 Å (154° apart), 3 Sb (2 at 2.88 and 1 at 3.46 Å) and 10 Sc (4 at 3.17, 2 at 3.51 and 4 at 3.62 Å)", "Sc3": "3 C (1 at 2.26 and 2 at 2.30 Å), 2 Sb at 2.94 Å and 10 Sc at 2.97 to 3.60 Å", "C": "6 Sc at 2.26 to 2.44 Å [CSc₆ octahedron, angles 81 to 99°]", "Sb": "9 Sc at 2.88 to 3.46 Å"}, "shortest_distances_of_other_pairs_Å": {"Sb–Sb": 3.51}, "lowest_mixture_of_other_formulas": [{"formula": "Sc4C3", "space_group": "I-43d", "share_of_atoms": 0.5, "formation_energy_eV_per_atom": -0.641, "structure_is_from": "the Materials Project"}, {"formula": "Sc4CSb2", "space_group": "I4/mmm", "share_of_atoms": 0.5, "formation_energy_eV_per_atom": -0.993, "structure_is_from": "OQMD"}], "energy_above_that_mixture_meV_per_atom": 31}, "notes_on_the_results": {"notes": ["Through its 4 C, Sc1 shares edges with 4 Sc, and corners with 12 Sc (Sc–C–Sc 96 to 175°). Through its 2 C, Sc2 shares corners with 10 Sc (Sc–C–Sc 86 to 160°). Through its 3 C, Sc3 shares edges with 3 Sc, and corners with 9 Sc (Sc–C–Sc 86 to 175°). That count leaves out Sb."]}, "run_times": {"relaxation_and_ground_state": ["The learned potential PET-MAD, first guess at the structure, which DFT may not use (14 atoms): 13 s on 4 vCPUs (AMD EPYC).", "r²SCAN single point, 2 runs (14 atoms): 16 s (192 k-points, light settings) and 20 s (48 k-points, spin-polarised) on 4 vCPUs (AMD EPYC).", "r²SCAN single point, 15 runs (spin-polarised): from 11 s (14 atoms, 192 k-points, light settings) to 2.9 min (56 atoms, 48 k-points, light settings) on 16 vCPUs, summing to 13 min.", "r²SCAN relaxation, 3 runs (spin-polarised): from 23 s (14 atoms, 192 k-points, 5 steps) to 94 s (28 atoms, 240 k-points, 5 steps) on 16 vCPUs (AMD EPYC), summing to 2.6 min.", "r²SCAN single point with band energies (28 atoms, 240 k-points, bands at 107 k-points, spin-polarised): 1.7 min on 16 vCPUs (AMD EPYC).", "r²SCAN single point with density of states (28 atoms, 48 k-points, 384-point k-mesh for the density of states, spin-polarised): 46 s on 16 vCPUs (AMD EPYC).", "r²SCAN+SOC single point with density of states (28 atoms, 48 k-points, 384-point k-mesh for the density of states): 2.4 min on 16 vCPUs (AMD EPYC).", "Together these used 5.6 vCPU-hours."]}}